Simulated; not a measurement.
{"formula": "C13H12AlCl3N2", "space_group": "P-1", "property": "Bader charges", "method": {"name": "r²SCAN+rVV10, with Bader's analysis of the density", "program": "our DFT code", "known_error": "In our tests on over 100 crystals, our DFT code's and VASP's mean charges of an element differed by 0.01 e in the median, and by about 0.3 e at most, in perchlorates, where our DFT code's match a calculation with all the electrons."}, "notes": ["Sites are numbered by element in the order of the structure's list, and are given only where an element's atoms differ by 0.05 e or more.", "A Bader charge is not an oxidation state: in a salt it's usually smaller, and in an alloy it also counts how the atoms share the space.", "Our own script averages the atoms' charges, and gives any maximum of the density on a bond between two like atoms of a non-metal or metalloid to those atoms.", "The remaining notes are on the crystal's structure and ground state.", "In a crystal of molecules, the gap in r²SCAN+rVV10 was typically 35 to 45% narrower than by G₀W₀ in our tests."], "structure": {"cell": {"a": 8.44, "b": 9.888, "c": 9.98, "alpha": 100.83, "beta": 114.31, "gamma": 98.54}, "sites": [["N", "2i", 0.0072, 0.4267, 0.1999], ["N", "2i", 0.2369, 0.494, 0.7987], ["H", "2i", 0.0111, 0.7387, 0.0498], ["H", "2i", 0.0673, 0.0208, 0.3912], ["H", "2i", 0.137, 0.2151, 0.7638], ["H", "2i", 0.1366, 0.4541, 0.2175], ["H", "2i", 0.1699, 0.7319, 0.6925], ["H", "2i", 0.1688, 0.9942, 0.1662], ["H", "2i", 0.288, 0.5878, 0.4509], ["H", "2i", 0.3061, 0.5911, 0.876], ["H", "2i", 0.333, 0.9854, 0.8119], ["H", "2i", 0.3341, 0.1173, 0.0489], ["H", "2i", 0.3817, 0.0417, 0.5739], ["H", "2i", 0.4916, 0.8237, 0.6013], ["Al", "2i", 0.387, 0.4113, 0.7333], ["C", "2i", -0.0006, 0.7929, 0.3186], ["C", "2i", 0.0605, 0.67, 0.334], ["C", "2i", 0.063, 0.4705, 0.7577], ["C", "2i", 0.0841, 0.72, 0.8665], ["C", "2i", 0.0815, 0.7937, -0.0017], ["C", "2i", 0.1149, 0.9259, 0.4045], ["C", "2i", 0.1728, 0.789, 0.7977], ["C", "2i", 0.1713, 0.9368, 0.0636], ["C", "2i", 0.2393, 0.6821, 0.4357], ["C", "2i", 0.2631, 0.9316, 0.8645], ["C", "2i", 0.2632, 0.0058, -0.0023], ["C", "2i", 0.2922, 0.9375, 0.5065], ["C", "2i", 0.354, 0.8157, 0.5218], ["Cl", "2i", 0.2577, 0.313, 0.4936], ["Cl", "2i", 0.3971, 0.4055, 0.2043], ["Cl", "2i", 0.4926, 0.2636, 0.8548]], "relaxed_in": "r²SCAN+rVV10", "starting_structure": "a measured one from the Crystallography Open Database"}, "values": {"mean_charges_e": {"N": -1.43, "H": 0.14, "Al": 2.48, "C": 0.1, "Cl": -0.83}, "charges_of_unlike_sites_e": {"N1": -1.33, "N2": -1.54, "H1": 0.06, "H2": 0.08, "H3": 0.07, "H4": 0.47, "H5": 0.07, "H6": 0.06, "H7": 0.08, "H8": 0.44, "H9": 0.07, "H10": 0.07, "H11": 0.08, "H12": 0.08, "C1": -0.05, "C2": -0.02, "C3": 1.23, "C4": 0.33, "C5": -0.01, "C6": -0.02, "C7": -0.03, "C8": -0.02, "C9": -0.05, "C10": -0.03, "C11": -0.03, "C12": -0.04, "C13": -0.02}, "mean_basin_volumes_Å3": {"N": 15.0, "H": 6.1, "Al": 4.3, "C": 11.0, "Cl": 34.7}}, "ground_state": {"method": "r²SCAN+rVV10", "program": "our DFT code", "energy_above_hull_meV_per_atom": 166, "magnetic_order": "none"}, "run_times": {"this_property": ["Our DFT code, r²SCAN+rVV10 single point with Bader charges (62 atoms, 60 k-points): 63 s on 16 vCPUs (Intel Xeon)."]}}